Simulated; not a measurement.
{"step": "CH2C(C)CH2* → CH2CC* + CH2*", "face": "Al₃Ta(110)", "about": "Part of a network of reactions for the thermal atomic layer deposition of Al3Ta on itself. The slab was cut from the crystal at rev-vdW-DF2's lattice (a = 3.846, c = 8.550 Å), and is 8.1 Å thick, with its lowest 57% of atoms held and Al outermost. In rev-vdW-DF2 it had the lowest surface energy of 23 endings of 9 low-index faces that aren't polar, each in its smallest cell, at chemical potentials midway between those of the film's equilibria with its two neighbouring solids. In rev-vdW-DF2's tests of this slab with Cl, CO and an adatom, a finer k-mesh than the energies' moved an energy of adsorption by up to 0.01 eV (0.7%), a wider cell (where the site was the same) by 0.01 eV (0.6%), and more held layers by 0.04 eV (2.3%), where the percentages are of those energies' mean size.", "method": "Plane-wave PAW DFT in our DFT code. rev-vdW-DF2 made the structures and vibrations, from starts that learned potentials proposed, and r²SCAN+rVV10, optB88-vdW and RPBE are single points on those structures. optB88-vdW is close kin to rev-vdW-DF2, so their agreement shows little, and RPBE has no dispersion, so it binds large fragments too weakly. A star marks what is adsorbed. Each fragment is alone in its cell on a clean face, where a film that grows is crowded and rough. Energies are electronic, with no zero-point energy unless they say so. The slab is Al66Ta18, with its lowest 48 atoms held, in a cell of 1.40 nm² by 25 Å, with a dipole correction. Its k-mesh is 2×2 shifted for structures and 3×3 for energies, which are extrapolated from a Gaussian smearing of 0.2 eV. Each energy had a search for lower electronic states. rev-vdW-DF2's also tested for a magnet, and the other methods have spin only where it found one. Wavenumbers are with the slab held still, so by the reduced mass the stretch of a bond to one of its atoms is too low, by up to about half where that atom is much the lighter. Reactants and products are each at their lowest found, and apart, from runs that aren't among those timed here. Atoms count as bonded within 1.22 times the sum of their covalent radii plus 0.1 Å, and hollows of different stacking aren't told apart.", "search": "The learned potential PET-MAD began 18 scans and 40 guesses with the bonds half made, and refined the lowest, which it also tried at 24 other places. Another learned potential climbed from 32 copies of the lowest tops. DFT tried 2 of the lowest paths, and a lower one may exist. Moves between sites and conformers are taken to be faster than the step. One calculator jumped between all these structures, which is the likely cause of any warning on its trajectory's energy.", "known_errors": ["Against 15 barriers of small molecules on Ru, Rh, Ir and NiAl, derived from measurements (three are those of functionals that match molecular beams, one of them RPBE), the mean absolute error was 0.41 eV (46% of the mean size) in rev-vdW-DF2, 0.50 (55%) in r²SCAN+rVV10, 0.35 (39%) in optB88-vdW and 0.16 (18%) in RPBE. On average rev-vdW-DF2 put the 7 from the gas 0.56 eV (77%) too low, the 5 splittings on the surface 0.29 eV (31%) too low and the 3 recombinations 0.28 eV (22%) too high. In rev-vdW-DF2, 29 differences between them of over 0.2 eV (0.87 on average) were 58% off, and 86% had the right sign. So rev-vdW-DF2 missed our pass mark (0.2 eV and 25%, with differences under 50% off and 85% right in sign). RPBE met it. Trends between faces are barely tested. No measured case had a halogen, a precursor or a large ligand, or was on Mo or a silicide.", "A random 162 steps were searched again on PET-MAD alone, about three times as hard and from another seed. In rev-vdW-DF2 its top was over 0.1 eV lower (about 14% of a typical barrier) in 24, and that much higher in 11. Only 10 of the lower ones were converged saddles that lead to the products, and those were at most 0.5 eV lower.", "As a test of the program alone, VASP made r²SCAN+rVV10 single points on the same structures for 1099 steps of smaller fragments without spin. Its barriers differed from our DFT code's by a mean 0.004 eV (0.6% of their mean size), and by at most 0.03."], "outcome": "The top is a saddle that was converged on DFT's forces, with a negative curvature along its mode. DFT relaxations from its two sides gave the structures before and after it. Those could stop at 0.05 eV/Å, so either may be a shelf and no true minimum.", "top_above_the_reactants_eV": {"rev-vdW-DF2": 1.46, "r²SCAN+rVV10": 1.49, "optB88-vdW": 1.48, "RPBE": 1.47, "range": "0.03 eV, 2% of their mean size (0.03 eV without RPBE)"}, "reaction_energy_eV": {"rev-vdW-DF2": 0.59, "r²SCAN+rVV10": 0.55, "optB88-vdW": 0.56, "RPBE": 0.49, "range": "0.10 eV, 18% of their mean size (0.04 eV without RPBE)", "signs": "agree"}, "rates": {"about": "By transition-state theory, at kT/h over the highest in free energy of the top and the two sides, with no tunnelling, diffusion or count of equivalent paths. Where two fragments meet, a constant is per site, and is to be multiplied by both coverages. The adsorbate's atoms vibrate harmonically on a rigid slab, with imaginary modes and those under 50 cm⁻¹ raised to that, which understates the entropy of what is loosely bound.", "°C": [200, 300, 400], "forward": {"rev-vdW-DF2_zero_point_change_to_the_top_eV": -0.11, "rev-vdW-DF2_prefactor_over_the_top_at_300_°C_per_s": "1.2e+13", "log10_rate_constant_per_s": {"rev-vdW-DF2": [-1.4, 1.2, 3.0], "r²SCAN+rVV10": [-1.7, 1.0, 2.8], "optB88-vdW": [-1.6, 1.0, 2.9], "RPBE": [-1.5, 1.1, 2.9], "range": [0.3, 0.2, 0.2], "range_without_RPBE": [0.3, 0.2, 0.2]}}, "backward": {"rev-vdW-DF2_zero_point_change_to_the_top_eV": 0.0, "rev-vdW-DF2_prefactor_over_the_top_at_300_°C_per_s": "2.6e+12", "log10_rate_constant_per_s": {"rev-vdW-DF2": [3.1, 4.7, 5.9], "r²SCAN+rVV10": [2.5, 4.2, 5.4], "optB88-vdW": [2.6, 4.3, 5.5], "RPBE": [1.9, 3.8, 5.1], "range": [1.2, 0.9, 0.8], "range_without_RPBE": [0.6, 0.5, 0.5]}}}, "in_rev-vdW-DF2": {"apart": {"CH2C(C)CH2*": "C to 2 Al and 1 Ta; C to 1 Al (×2)", "CH2*": "C to 2 Al", "CH2CC*": "C to 2 Al and 1 Ta; C to 1 Al and 1 Ta; C to 1 Al"}, "along_the_path": {"before": {"eV_against_the_top_on_the_structures_mesh": -1.49, "parting_C2–C6_Å": 1.48, "bonded": "C to 2 Al and 1 Ta; C to 1 Al (×2)"}, "top": {"eV_against_the_top_on_the_structures_mesh": 0.0, "parting_C2–C6_Å": 2.12, "bonded": "C to 2 Al and 1 Ta; C to 1 Al and 1 Ta; C to 1 Al; C to 2 Al"}, "after": {"eV_against_the_top_on_the_structures_mesh": -0.94, "parting_C2–C6_Å": 3.39, "bonded": "C to 2 Al and 1 Ta; C to 1 Al and 1 Ta; C to 1 Al; C to 2 Al"}}, "at_the_top": {"bonds_to_the_slab_Å": {"C1–Al(s)": [1.96, 2.01], "C1–Ta(s)": [2.36], "C2–Al(s)": [2.28], "C2–Ta(s)": [2.47], "C3–Al(s)": [2.04], "C6–Al(s)": [2.0, 2.34]}, "own_bonds_Å": {"C1–C2": 1.39, "C2–C3": 1.51, "C3–H4": 1.1, "C3–H5": 1.1, "C6–H7": 1.1, "C6–H8": 1.1}, "bader_charge_e": -3.51, "bader_charges_e": {"C1": -1.53, "C2": -0.43, "C3": -0.59, "H4": 0.01, "H5": 0.01, "C6": -1.03, "H7": 0.03, "H8": 0.02}, "work_function_eV": {"clean": 4.01, "with_it": 4.16}, "d_band_centre_of_the_bonded_atoms_when_clean_eV": 0.47, "largest_move_of_a_slab_atom_Å": 0.25, "wavenumbers_cm-1": "402i 160 234 280 311 364 434 487 517 541 551 581 754 828 882 974 1040 1294 1309 1376 2932 2947 3009 3042", "structure_Å": "C1 0.00 0.00 0.87; C2 -0.12 -1.36 1.14; C3 0.85 -2.25 1.88; H4 0.37 -2.97 2.56; H5 1.57 -1.65 2.46; C6 -2.05 -2.13 1.53; H7 -2.45 -1.12 1.68; H8 -1.97 -2.67 2.49; Ta(s) 0.14 -0.94 -1.29; Al(s) -1.33 1.22 0.10; Al(s) 1.54 1.08 0.16; Al(s) -1.18 -3.00 -0.04; Al(s) 1.66 -3.10 0.21; Al(s) -3.78 -2.97 0.19"}}, "run_times": ["a search for a fragment's poses with the learned potential PET-MAD (92 atoms): 348 s on 16 vCPUs (AMD EPYC).", "a search for a step's saddles with the learned potential PET-MAD (92 atoms): 728 s on 16 vCPUs (AMD EPYC).", "rev-vdW-DF2 search for a saddle and its ends in our DFT code, with the learned potential PET-MAD choosing the steps (92 atoms): 602 s on 16 vCPUs (AMD EPYC).", "rev-vdW-DF2 relaxation of a slab in our DFT code (84 atoms): 35 s on 16 vCPUs (AMD EPYC).", "rev-vdW-DF2 single point on a slab in our DFT code, with a search for lower electronic states, 3 runs (84 to 92 atoms): 18 to 820 s each on 16 vCPUs (AMD EPYC, Intel Xeon).", "r²SCAN+rVV10 single point on a slab in our DFT code, with a search for lower electronic states, 2 runs (84 to 92 atoms): 126 to 446 s each on 16 vCPUs (AMD EPYC, Intel Xeon).", "optB88-vdW single point on a slab in our DFT code, with a search for lower electronic states, 2 runs (84 to 92 atoms): 29 to 63 s each on 16 vCPUs (AMD EPYC).", "RPBE single point on a slab in our DFT code, with a search for lower electronic states, 2 runs (84 to 92 atoms): 28 to 39 s each on 16 vCPUs (AMD EPYC).", "searches for saddles and their ends with a learned potential, and not DFT (92 atoms): 24 s on one shared H100.", "rev-vdW-DF2 force constants of an adsorbate by finite differences in our DFT code, 2 runs (92 atoms): 397 to 540 s each on 16 vCPUs (AMD EPYC)."]}